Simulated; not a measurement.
{"formula": "Zn5Se4S", "space_group": "R3m", "property": "point defect", "of": {"defect": "Li on Zn's site", "site": ["Zn", "3a", 0, 0, 0]}, "method": {"name": "DD-RSH-CAM supercell at one k-point, with the atoms held where r²SCAN left them after a search in PBEsol, and corrected for its size", "program": "VASP 6.6.1, with our DFT code for the band gap and the permittivities, and pydefect 0.10.1 for the correction", "known_error": "Four deep acceptors' levels were 0.4 to 1.2 eV deeper than measured."}, "notes": ["Charges from +1 to −1 were calculated, in a supercell of 70 atoms whose images lie 10.5 Å apart. There, at one mean-value k-point, away from Γ, VASP relaxed ten defect structures with PBEsol, and then, with r²SCAN, the best at each charge that the defect held. A relaxation stops, often at its first step in the second functional, once it is predicted to gain under 4 meV more in the first or 8 meV in the second, and that gain is counted. One that runs out of steps may have up to 50 meV left. The size correction (after Kumagai and Oba) uses a static permittivity of 9.3 to 9.4 by axis. Of three sites it is on the one that is lowest at a charge of −1, by 0.29 and 0.29 eV in PBEsol. Its other charges were started only there, and on another site its levels may differ. Of the five sites that Zn has, only three were calculated.", "This Li has no valence electron left to give once the defect's charge is −1, so at +1 the further holes are on the host's atoms, some of which may have formed a new bond. Only the nearest neighbours are listed, so longer bonds may be left out.", "The remaining notes are on the crystal's structure and ground state.", "The gap in r²SCAN is typically 20 to 30% too narrow, by our tests."], "caution": "Some of these results are doubtful; see the notes after them.", "structure": {"cell": {"a": 3.967, "c": 48.6}, "sites": [["Zn", "3a", 0, 0, 0], ["Zn", "3a", 0, 0, 0.1978], ["Zn", "3a", 0, 0, 0.3956], ["Zn", "3a", 0, 0, 0.5988], ["Zn", "3a", 0, 0, 0.7968], ["Se", "3a", 0, 0, 0.1474], ["Se", "3a", 0, 0, 0.5484], ["Se", "3a", 0, 0, 0.7464], ["Se", "3a", 0, 0, 0.9495], ["S", "3a", 0, 0, 0.3476]], "relaxed_in": "r²SCAN", "starting_structure": "a calculated one from the Materials Project"}, "values": {"host_band_gap_eV": 3.08, "stable_charges": [1, -1], "further_charges_may_be_stable": true, "transition_levels": [{"charges": "+1/-1", "above_valence_band_eV": 0.12, "below_conduction_band_eV": 2.96}]}, "ground_state": {"method": "r²SCAN", "program": "our DFT code", "energy_above_hull_meV_per_atom": 8, "magnetic_order": "none"}, "repeats": [{"of": "the study of a defect in DD-RSH-CAM", "report": ["Our DFT code repeated one DD-RSH-CAM run for each charge that counts, on the structure that was picked from VASP's runs, with its own PAW files. Counting from the valence-band top, it has (0/−1) shallow, about 0.11 eV from the valence-band top by a hydrogen-like model, where VASP has (+1/−1) at 0.12 eV. VASP's values are in brackets. Any hydrogen-like estimate comes from our DFT code's own mass. The gap, the step from the supercell's k-point to the true valence-band top and the permittivity weren't repeated. Our DFT code's orbitals weren't examined, so VASP's runs decide which states count. A shallow level is a hydrogen-like estimate, and the search for a deeper state wasn't repeated.", "The repeat doesn't remove any doubt that the notes give."], "run_times": {"this_calculation": ["Our DFT code, DD-RSH-CAM single point, 3 runs (70 atoms, 1 k-point): from 10 min (charged cell) to 12 min on 16 vCPUs (AMD EPYC), summing to 34 min.", "pydefect, finite-size charge corrections, 2 runs: 2 s each on 4 vCPUs (AMD EPYC).", "Our DFT code, r²SCAN single point with band energies (10 atoms, 100 k-points, bands at 26 k-points): 17 s on 4 vCPUs (AMD EPYC).", "Together these used 9.0 vCPU-hours."]}}], "notes_on_the_results": {"notes": ["VASP then ran DD-RSH-CAM on three of the defect's structures and on the perfect cell, with the atoms held. Those are the states that were stable in r²SCAN or might become so, and the hybrid hasn't tested any other charge. The valence-band top is the perfect cell's highest level, moved by r²SCAN's step from its k-point to the true top, and the gap of 3.1 eV is DD-RSH-CAM's by our DFT code. DD-RSH-CAM's share of exact exchange falls from 100% at short range to 16% at long range, which is the inverse of the crystal's electronic permittivity, and is half way between at 0.4 Å.", "As the Fermi level rises through the gap, the defect's charge goes from +1 to −1. (+1/−1) lies 0.12 eV above the valence-band top and 2.96 eV below the conduction-band bottom. It takes more than one electron at once, but there the charge 0 lies 0.01 eV higher by a hydrogen-like estimate, so near that a negative U isn't shown.", "Counting from the valence-band top, the study from r²SCAN's energies, in HSE06's gap of 2.5 eV, has (0/−1) shallow, about 0.11 eV from the valence-band top by a hydrogen-like model.", "At a charge of −1, it has 3 S at 2.46 Å and 1 Se at 2.53 Å, where Zn had 3 S at 2.39 Å and 1 Se at 2.46 Å. At a charge of +1, it has 3 S at 2.29 to 2.40 Å and 1 Se at 2.39 Å, where Zn had 3 S at 2.39 Å and 1 Se at 2.46 Å, and lies 0.4 Å off the site, and 2 S atoms have moved 1.0 Å off their sites.", "In DD-RSH-CAM some of the charge is in a band at a charge of 0, so that state is left out.", "These further numbers aren't settled. A state at a charge of 0 isn't counted, since some of the charge is in a band. If it is counted, then by DD-RSH-CAM's own states, at +1, 0 and −1, (0/−1) lies 0.29 eV above the valence-band top. The energy of so spread a hole depends on the cell. At its one k-point, the perfect crystal's highest filled level lies 0.12 eV below the valence-band top, and the hole gains up to 0.25 eV by exchange with itself.", "A charge of 0 came out stable in r²SCAN, and here its energy is only an estimate, so the level that skips it may be false."]}, "run_times": {"this_property": ["Our DFT code, r²SCAN DFPT permittivity and Born charges with their ground state (10 atoms, 100 k-points, further k-points of its own for the field's response): 42 s on 16 vCPUs (AMD EPYC).", "Our DFT code, RPA@r²SCAN dielectric matrix at one q-point with its ground state (10 atoms, 4 k-points, 921 empty bands, 150 eV screening cutoff): 14 s on 16 vCPUs (AMD EPYC).", "Our DFT code, DD-RSH-CAM single point (10 atoms, 49 k-points): 46 s on 16 vCPUs (AMD EPYC).", "Our DFT code, r²SCAN single point (10 atoms, 49 k-points): 9 s on 4 vCPUs (AMD EPYC).", "Our DFT code, HSE06 single point (10 atoms, 49 k-points): 25 s on 16 vCPUs (AMD EPYC).", "Our DFT code, r²SCAN single point with band energies (10 atoms, 100 k-points, bands at 4 k-points): 13 s on 4 vCPUs (AMD EPYC).", "Our DFT code, r²SCAN DFPT Γ-point phonons, permittivity and Born charges with their ground state (10 atoms, 100 k-points, further k-points of its own for the field's response): 76 s on 16 vCPUs (AMD EPYC).", "pydefect, finite-size charge corrections, 11 runs: 2 to 3 s each on 4 vCPUs (AMD EPYC), summing to 25 s.", "Its runs, timed or not, include those on the perfect crystal, and the semilocal search for the defect's structures."]}}